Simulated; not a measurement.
{"formula": "Cd5Te4Se", "space_group": "P3m1", "property": "band gap under pressure", "method": {"name": "r²SCAN+rVV10, from cells of slightly less and more volume with the shape and atoms relaxed, at 0 K", "program": "dft", "known_error": "In our tests of r²SCAN on nine mostly stiff crystals without moments, the gap's dE/d ln V was on average 1.0 eV from the measured one and its dE/dP 7 meV per GPa, though a soft crystal's error per GPa can be many times that."}, "notes": ["The slopes leave out spin–orbit coupling, which can change them.", "The remaining notes are on the crystal's structure and ground state.", "Without spin–orbit coupling, a narrow gap in r²SCAN+rVV10 of a compound of Sb, Te, Hg or Tl can be too wide as well as too narrow.", "With spin–orbit coupling a gap in r²SCAN+rVV10 is usually too narrow, so it needn't be nearer the real one than the gap without."], "caution": "The crystal's structure or ground state is in some doubt; see the notes after the results.", "values": {"gap_slope_with_pressure_meV_per_GPa": 24.9, "gap_slope_with_log_volume_eV": -1.1, "least_direct_gap_slope_with_log_volume_eV": -1.1, "hydrostatic_bulk_modulus_GPa": 44.1}, "structure": {"cell": {"a": 4.546, "c": 37.244}, "sites": [["Cd", "1a", 0, 0, 0], ["Cd", "1a", 0, 0, 0.1928], ["Cd", "1a", 0, 0, 0.3853], ["Cd", "1a", 0, 0, 0.5902], ["Cd", "1a", 0, 0, 0.795], ["Cd", "1b", "1/3", "2/3", 0.0901], ["Cd", "1b", "1/3", "2/3", 0.2829], ["Cd", "1b", "1/3", "2/3", 0.4877], ["Cd", "1b", "1/3", "2/3", 0.6926], ["Cd", "1b", "1/3", "2/3", 0.8973], ["Te", "1a", 0, 0, 0.1167], ["Te", "1a", 0, 0, 0.3096], ["Te", "1a", 0, 0, 0.5144], ["Te", "1a", 0, 0, 0.7192], ["Te", "1a", 0, 0, 0.9239], ["Te", "1b", "1/3", "2/3", 0.412], ["Te", "1b", "1/3", "2/3", 0.6168], ["Te", "1b", "1/3", "2/3", 0.8216], ["Se", "1b", "1/3", "2/3", 0.019], ["Se", "1b", "1/3", "2/3", 0.2118]], "relaxed_in": "r²SCAN+rVV10", "starting_structure": "a calculated one from the Alexandria database"}, "ground_state": {"method": "r²SCAN+rVV10", "program": "dft", "energy_above_hull_meV_per_atom": 14, "band_gap_eV": 0.77, "band_gap_with_spin_orbit_eV": 0.52, "magnetic_order": "none"}, "notes_on_the_results": {"notes": ["With 2% less and more volume (steps of 0.02 in ln V), and the shape and atoms relaxed, the pressure changes by +0.92 and −0.84 GPa, which is a bulk modulus of 44.1 GPa. Each 1% of volume changes a by 0.35% and c by 0.30%.", "The r²SCAN+rVV10 gap changes by +20 meV when squeezed and by −24 meV when stretched, so dE/d ln V is −1.10 eV and dE/dP is 24.9 meV per GPa.", "The gap stays direct, so the least direct gap has nearly the same slope.", "The remaining notes are on the crystal's structure and ground state.", "The ground state's band edges weren't searched for again with spin–orbit coupling, so its gap with that may be too wide."]}, "run_times": {"this_property": ["r²SCAN+rVV10 relaxation in a fixed cell, 5 runs (20 atoms, 64 k-points): from 22 s (1 step) to 46 s (4 steps) on 16 vCPUs (AMD EPYC), summing to 3.0 min.", "r²SCAN+rVV10 single point with band energies, 3 runs (20 atoms, 49 k-points, bands at 20 k-points): 24 to 26 s each on 16 vCPUs (AMD EPYC), summing to 74 s.", "Together these used 67 vCPU-minutes."]}}